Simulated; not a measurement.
{"formula": "Sr2InGaS5", "space_group": "Cmc2_1", "property": "dielectric response", "method": {"name": "r²SCAN perturbation theory, at 0 K", "program": "dft", "known_error": "In our tests against measurements, in r²SCAN, electronic permittivities of main-group and closed-shell compounds were typically 4% too high (65 crystals), and static ones under 20 were 4% off (85, mostly measured at room temperature)."}, "notes": ["The indices and the reflectance, at normal incidence, hold well below the gap and above the vibrations, and the polarisability is by Clausius and Mossotti's relation. A single permittivity is a mean over directions, and the single index and the reflectance follow from the mean electronic permittivity. The principal indices are listed lowest first, and the birefringence is their spread.", "Tensors have x along a and y in the plane of a and b, and a Born tensor is that of the atom at its site's listed position, with a row for each direction of the field. An element's sites are numbered in the structure's order.", "The listed frequencies are harmonic, at Γ and transverse, with each degenerate set given once. Stability away from Γ wasn't calculated.", "The static permittivity is for a cell that keeps its shape, so it leaves out any part from a piezoelectric strain.", "The remaining notes are on the crystal's structure and ground state.", "The gap in r²SCAN is typically 20 to 30% too narrow, by our tests."], "caution": "Some of these results are doubtful; see the notes after them.", "structure": {"cell": {"a": 3.868, "b": 18.013, "c": 12.096}, "sites": [["Sr", "4a", 0, 0.1134, 0], ["Sr", "4a", 0, 0.1227, 0.3698], ["In", "4a", 0, 0.2186, 0.6521], ["Ga", "4a", 0, 0.4399, 0.2379], ["S", "4a", 0, 0.0471, 0.6324], ["S", "4a", 0, 0.2854, 0.0081], ["S", "4a", 0, 0.3171, 0.2971], ["S", "4a", 0, 0.3557, 0.6814], ["S", "4a", 0, 0.4979, 0.4005]], "relaxed_in": "r²SCAN", "starting_structure": "a calculated one from the Alexandria database"}, "values": {"static_permittivity": 14.6, "electronic_permittivity": 5.43, "ionic_permittivity": 9.14, "refractive_index": 2.33, "principal_refractive_indices": [2.293, 2.302, 2.393], "birefringence": 0.1, "reflectance_below_the_gap": 0.16, "electronic_polarisability_Å3_per_formula_unit": 30.0, "static_permittivity_tensor": [[13.7, 0, 0], [0, 16.0, 0], [0, 0, 14.1]], "electronic_permittivity_tensor": [[5.73, 0, 0], [0, 5.26, 0], [0, 0, 5.3]], "born_charges_e": [{"site": "Sr1", "mean": 2.57, "tensor": [[2.36, 0, 0], [0, 2.58, 0.3], [0, 0.28, 2.78]]}, {"site": "Sr2", "mean": 2.63, "tensor": [[2.52, 0, 0], [0, 2.63, -0.26], [0, 0.2, 2.74]]}, {"site": "In", "mean": 3.29, "tensor": [[4.05, 0, 0], [0, 3.18, -0.28], [0, -0.21, 2.65]]}, {"site": "Ga", "mean": 2.55, "tensor": [[2.96, 0, 0], [0, 2.54, 0.19], [0, 0.38, 2.14]]}, {"site": "S1", "mean": -2.13, "tensor": [[-2.77, 0, 0], [0, -2.03, -0.13], [0, 0.05, -1.6]]}, {"site": "S2", "mean": -2.32, "tensor": [[-2.84, 0, 0], [0, -1.8, 0.15], [0, 0.26, -2.3]]}, {"site": "S3", "mean": -2.29, "tensor": [[-2.4, 0, 0], [0, -2.38, -0.2], [0, -0.24, -2.08]]}, {"site": "S4", "mean": -2.22, "tensor": [[-2.06, 0, 0], [0, -2.33, -0.04], [0, -0.06, -2.26]]}, {"site": "S5", "mean": -2.09, "tensor": [[-1.8, 0, 0], [0, -2.38, -0.15], [0, -0.25, -2.08]]}], "infrared_active_frequencies_cm-1": [48, 60, 64, 68, 73, 73, 84, 88, 89, 94, 99, 105, 109, 112, 119, 135, 142, 146, 164, 167, 183, 192, 199, 200, 206, 216, 219, 228, 233, 259, 260, 272, 288, 298, 300, 300, 309, 310, 322, 324, 377, 399], "permittivity_that_each_adds": [0.76, 0.04, 0.03, 1.7, 0.1, 0.05, 0.22, 0.1, 0.17, 0.08, 0.47, 0.0, 0.06, 0.05, 0.18, 0.53, 0.04, 0.1, 0.28, 0.01, 0.01, 0.01, 0.18, 1.11, 0.61, 0.54, 0.6, 0.27, 0.21, 0.06, 0.0, 0.02, 0.0, 0.23, 0.08, 0.0, 0.06, 0.0, 0.07, 0.01, 0.08, 0.01], "other_optical_frequencies_cm-1": [58, 77, 81, 98, 120, 190, 193, 222, 299], "highest_polar_longitudinal_frequency_cm-1": 401}, "ground_state": {"method": "r²SCAN", "program": "dft", "energy_above_hull_meV_per_atom": 20, "magnetic_order": "none"}, "notes_on_the_results": {"notes": ["The k-mesh may be coarse for the vibrations. It wasn't refined further, since a small error in their forces would change the static permittivity by under 4%.", "Of the 9.14 that the ions add to the mean permittivity, 1.70 comes from the vibration at 68 cm⁻¹ (kinetic energy 38% S, 22% Sr, 21% Ga and 19% In), 1.11 from that at 200 cm⁻¹ (76% S and 22% Sr) and 0.76 from that at 48 cm⁻¹ (40% In, 25% S, 20% Sr and 15% Ga). The polar vibrations' mean frequency, weighted by what each adds and taken over inverse squares, is 95 cm⁻¹.", "The lowest optical vibration's kinetic energy is 40% In, 25% S, 20% Sr and 15% Ga, and the highest one's 67% S and 32% Ga."]}, "run_times": {"this_property": ["r²SCAN DFPT Γ-point phonons, permittivity and Born charges with their ground state (18 atoms, 40 k-points, further k-points of its own for the field's response): 1.9 min on 16 vCPUs (Intel Xeon)."]}}